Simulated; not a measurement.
{"formula": "Ni5AlSi2", "space_group": "Pbam", "property": "plasma frequency and Fermi velocity", "method": {"name": "r²SCAN", "program": "The DFT code and BoltzTraP2 26.3.1", "known_error": "In our tests on 28 metals, its plasma frequencies missed the measured ones by 13% in the median and were mostly too high, most of all in the magnets Fe and FeSn, at 1.7 and 2.6 times the measured."}, "notes": ["BoltzTraP2 interpolated the bands from 1350 irreducible k-points. The sums over the Fermi surface are at 300 K, without spin–orbit coupling. The plasma frequency is Drude's, unscreened. All electrons are taken to have one mean free path λ, which isn't calculated. Correlations that make electrons heavier are left out."], "structure": {"cell": {"a": 4.914, "b": 9.811, "c": 3.599}, "sites": [["Ni", "2a", 0, 0, 0], ["Ni", "4g", 0.0482, 0.257, 0], ["Ni", "4h", 0.2193, 0.6151, 0.5], ["Al", "2c", 0, 0.5, 0], ["Si", "4h", 0.1969, 0.8606, 0.5]], "relaxed_in": "r²SCAN", "starting_structure": "a calculated one from the Alexandria database"}, "values": {"plasma_frequency_eV": 3.88, "rms_fermi_velocity_1e5_m_per_s": 3.68, "resistivity_times_mean_free_path_1e-16_ohm_m2": 13.3, "lowest_plasma_frequency_eV": 3.5, "highest_plasma_frequency_eV": 4.55, "resistivity_times_mean_free_path_along_best_axis_1e-16_ohm_m2": 11.0, "resistivity_times_mean_free_path_along_worst_axis_1e-16_ohm_m2": 16.0}, "ground_state": {"method": "r²SCAN", "program": "dft", "energy_above_hull_meV_per_atom": 80, "magnetic_order": "none"}, "notes_on_the_results": {"notes": ["The plasma frequency is 4.55 eV along b, 3.51 along a and 3.50 along c, with a root mean square of 3.88. On their own k-mesh, these sums have 0.46 states per eV and atom at the Fermi level.", "The resistivity times λ is 11.0 × 10⁻¹⁶ Ω m² along b, 13.9 along c and 16.0 along a, with a harmonic mean of 13.3."]}, "run_times": {"this_property": ["r²SCAN single point with band energies, 8 runs (16 atoms, 252 k-points): from 19 s to 43 s (both of those: bands at 320 k-points) on 16 vCPUs, summing to 4.0 min.", "BoltzTraP2, band interpolation and Boltzmann transport, 4 runs (16 atoms, 8 bands): from 4 s (520 irreducible k-points) to 12 s (1,350 irreducible k-points) on 4 vCPUs (AMD EPYC), summing to 27 s.", "Together these used 66 vCPU-minutes."]}}